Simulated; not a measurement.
{"material": "ZnO, as a (0001) film at +1% biaxial strain", "series": ["Wurtzites, in a cell of 48 formula units, as a film at +1% strain: the host changes", "ZnO, in a cell of 48 formula units, as a film: the strain changes"], "method": "Plane-wave PAW DFT in our DFT code, with static nuclei, in a neutral periodic cell of 48 formula units, Zn48O48. Structures were searched with the learned potential PET-MAD, which also proposed the steps, and relaxed on r²SCAN+rVV10's forces at the k-point (¼, ¼, ¼). Values in r²SCAN, PBEsol and LDA are each relaxed again in that functional, on its own lattice, and HSE06's are single points on the r²SCAN+rVV10 structures. Energies, gaps and charges are taken on four k-points that include Γ, after a search for lower electronic states, which also tries spin in the main method, and in the others if the gap is narrow. A gap is between the last filled and the first empty level there, a defect's included. The smooth cutoff is centred at 570 eV, or 510 eV in HSE06. The film is a bulk cell with no surfaces, whose plane is held at this strain from the same composition's stress-free wurtzite phase (positive is tensile). Its height is free. The RPA (with screening to 400 eV) and G₀W₀ are single points on r²SCAN's orbitals, with the r²SCAN+rVV10 structures folded back to their small cells (8×8×5 k-points for 4 atoms). Coordinations are Hoppe's effective ones, with their weighted bond lengths. The layered structure is the wurtzite's own cell, relaxed with each column's mean buckling held at zero, so it needn't be a minimum. Two cells' levels are lined up by the mean electrostatic potential at their O atoms. There is no vibrational, surface or interface energy.", "known_errors": ["The checks against measurements give mean differences, for r²SCAN+rVV10 unless another method is named. Our marks were set beforehand. A value's is in brackets, and changes between compositions or stresses have to be within 50% of their size, with 80% going the right way.", "The lattice constant a, against AlScN and GaScN films: 0.8% off on 13 values (mark 1%); the changes are 31% off; 9 of 9 go the right way. This met our marks.", "The ratio c/a, against AlScN, AlBN, GaScN and ZnMgO films: 0.9% off on 20 values (mark 1.5%); the changes are 33% off; 12 of 12 go the right way. This met our marks.", "The HSE06 gap, against AlScN, AlBN, AlYN and ZnMgO films: 12% off on 13 values (mark 10%); the changes are 39% off; 7 of 8 go the right way. This missed our marks.", "The dopant's share past which rock salt is lower than wurtzite, against where it first appears in films: 33% off on 4 values (mark 25%). This missed our marks. It's 49% against 35 to 40% in AlScN, 37% against 58% in ZnMgO, and 19% against 30% in AlCrN.", "Other dopants weren't checked, nor the effects of vacancies or strain.", "VASP's r²SCAN+rVV10 differs by 1% on 7 energies (of 339 meV per formula unit on average).", "In undoped crystals, on 33 energies (of 350 meV per formula unit on average), the differences from the RPA are 3% for r²SCAN+rVV10, 5% for r²SCAN, 9% for PBEsol, 6% for LDA and 4% for HSE06.", "A doped cell's stress-free phases are searched twice, the second time harder. So a lower form may remain.", "Another quasi-random arrangement of the dopants changed 36 energies between phases by 5% on average, and 27 meV per formula unit at most."], "doubts": ["Some of these results are doubtful; see the notes after them."], "energy_over_the_wurtzite_phase_meV_per_formula_unit": {"layered hexagonal (held flat)": {"r²SCAN+rVV10": 197.8, "r²SCAN": 199.0, "PBEsol": 198.6, "LDA": 214.3, "HSE06": 235.6, "RPA@r²SCAN": 222.1, "methods_agree_on_the_sign": "yes"}}, "lowest_of_these": {"r²SCAN+rVV10": "wurtzite", "r²SCAN": "wurtzite", "PBEsol": "wurtzite", "LDA": "wurtzite", "HSE06": "wurtzite", "RPA@r²SCAN": "wurtzite"}, "changes": {"from": "ZnO, as a (0001) film at 0% biaxial strain", "the layered hexagonal (held flat) phase's energy over the wurtzite phase's, in meV per formula unit": {"r²SCAN+rVV10": -53.7, "r²SCAN": -50.1, "PBEsol": -48.4, "LDA": -54.5, "HSE06": -50.7, "RPA@r²SCAN": -56.0, "methods_agree_on_the_sign": "yes"}, "the wurtzite phase's gap, in eV": {"r²SCAN+rVV10": 0.01, "r²SCAN": 0.01, "PBEsol": 0.01, "LDA": 0.01, "HSE06": 0.0, "G₀W₀@r²SCAN": 0.0, "methods_agree_on_the_sign": "too close to tell"}, "the wurtzite phase's last filled and first empty levels, in eV": {"HSE06": [-0.04, -0.04]}}, "phases": {"wurtzite": {"search": "PET-MAD relaxed 1 start, of which 1 kept this phase, and r²SCAN+rVV10 refined 1.", "r²SCAN+rVV10": {"a_A": 3.258, "c_A": 5.141, "c_over_a": 1.578, "mean_u": 0.3851, "least_and_most_buckling_of_a_column_A": [0.59, 0.59], "volume_per_cation_site_A3": 23.63, "by_element": {"Zn": {"coordination": 4.0, "bond_A": 1.974, "bader_charge_e": 1.29}, "O": {"coordination": 4.0, "bond_A": 1.974, "bader_charge_e": -1.29}}, "mean_stress_in_the_plane_GPa": 2.2}, "r²SCAN": {"a_A": 3.268, "c_A": 5.157}, "PBEsol": {"a_A": 3.261, "c_A": 5.161}, "LDA": {"a_A": 3.219, "c_A": 5.099}, "gap_eV": {"r²SCAN+rVV10": 1.22, "r²SCAN": 1.27, "PBEsol": 0.73, "LDA": 0.82, "HSE06": 2.57, "G₀W₀@r²SCAN": 3.09}}, "layered hexagonal (held flat)": {"r²SCAN+rVV10": {"a_A": 3.258, "c_A": 4.751, "c_over_a": 1.458, "mean_u": 0.5, "least_and_most_buckling_of_a_column_A": [0.0, 0.0], "volume_per_cation_site_A3": 21.83, "by_element": {"Zn": {"coordination": 3.3, "bond_A": 1.899, "bader_charge_e": 1.31}, "O": {"coordination": 3.3, "bond_A": 1.899, "bader_charge_e": -1.31}}, "mean_stress_in_the_plane_GPa": -16.3}, "r²SCAN": {"a_A": 3.268, "c_A": 4.794}, "PBEsol": {"a_A": 3.261, "c_A": 4.808}, "LDA": {"a_A": 3.219, "c_A": 4.729}, "gap_eV": {"r²SCAN+rVV10": 1.44, "r²SCAN": 1.47, "PBEsol": 0.95, "LDA": 1.08, "HSE06": 2.86}, "last_filled_and_first_empty_levels'_shifts_from_the_wurtzite_phase_eV": {"HSE06": [0.15, 0.44]}}}, "r²SCAN+rVV10_structure_of_the_wurtzite_phase": {"cell_A": [[9.773, 0.0, 0.0], [0.0, 11.285, 0.0], [0.0, 0.0, 10.282]], "fractional_positions": {"Zn": "0.9999 0.0000 0.0000; 0.1666 0.2500 0.0000; 0.0001 0.1667 0.2500; 0.1667 0.4167 0.2500; 0.9999 0.0000 0.5000; 0.1666 0.2500 0.5000; 0.0001 0.1667 0.7500; 0.1667 0.4167 0.7500; 0.0000 0.5000 0.0000; 0.1666 0.7500 0.0000; 0.0001 0.6667 0.2500; 0.1667 0.9167 0.2500; 0.9999 0.5000 0.5000; 0.1666 0.7500 0.5000; 0.0001 0.6667 0.7500; 0.1667 0.9167 0.7500; 0.3333 0.0000 0.0000; 0.5000 0.2500 0.0000; 0.3334 0.1667 0.2500; 0.5001 0.4167 0.2500; 0.3333 0.0000 0.5000; 0.5000 0.2500 0.5000; 0.3334 0.1667 0.7500; 0.5001 0.4167 0.7500; 0.3333 0.5000 0.0000; 0.4999 0.7500 0.0000; 0.3334 0.6667 0.2500; 0.5001 0.9167 0.2500; 0.3333 0.5000 0.5000; 0.5000 0.7500 0.5000; 0.3334 0.6667 0.7500; 0.5001 0.9167 0.7500; 0.6666 0.0000 0.0000; 0.8333 0.2500 0.0000; 0.6667 0.1667 0.2500; 0.8334 0.4167 0.2500; 0.6666 0.0000 0.5000; 0.8333 0.2500 0.5000; 0.6667 0.1667 0.7500; 0.8334 0.4167 0.7500; 0.6666 0.5000 0.0000; 0.8333 0.7500 0.0000; 0.6667 0.6667 0.2500; 0.8334 0.9167 0.2500; 0.6666 0.5000 0.5000; 0.8333 0.7500 0.5000; 0.6667 0.6667 0.7500; 0.8334 0.9167 0.7500", "O": "0.0001 0.0000 0.1926; 0.1668 0.2500 0.1925; 0.9999 0.1667 0.4425; 0.1666 0.4167 0.4426; 0.0001 0.0000 0.6926; 0.1667 0.2500 0.6926; 0.9999 0.1667 0.9425; 0.1666 0.4167 0.9426; 0.0001 0.5000 0.1925; 0.1668 0.7500 0.1925; 0.9999 0.6667 0.4425; 0.1666 0.9167 0.4425; 0.0001 0.5000 0.6925; 0.1668 0.7500 0.6925; 0.9999 0.6667 0.9425; 0.1666 0.9167 0.9425; 0.3334 0.0000 0.1925; 0.5001 0.2500 0.1925; 0.3333 0.1667 0.4426; 0.4999 0.4167 0.4425; 0.3334 0.0000 0.6926; 0.5001 0.2500 0.6926; 0.3333 0.1667 0.9426; 0.4999 0.4167 0.9425; 0.3334 0.5000 0.1925; 0.5001 0.7500 0.1926; 0.3333 0.6667 0.4426; 0.4999 0.9167 0.4426; 0.3334 0.5000 0.6925; 0.5001 0.7500 0.6926; 0.3333 0.6667 0.9426; 0.4999 0.9167 0.9426; 0.6667 0.0000 0.1925; 0.8334 0.2500 0.1925; 0.6666 0.1667 0.4426; 0.8333 0.4167 0.4425; 0.6667 0.0000 0.6925; 0.8334 0.2500 0.6925; 0.6666 0.1667 0.9425; 0.8333 0.4167 0.9425; 0.6667 0.5000 0.1925; 0.8334 0.7500 0.1925; 0.6666 0.6667 0.4425; 0.8333 0.9167 0.4426; 0.6667 0.5000 0.6925; 0.8334 0.7500 0.6925; 0.6666 0.6667 0.9425; 0.8333 0.9167 0.9425"}}, "notes_on_the_results": {"doubts": ["In G₀W₀ our DFT code warned of ill_defined."]}, "run_times": ["one phase's search with PET-MAD, and its r²SCAN+rVV10 relaxations in our DFT code (96 atoms): 60 s on 4 vCPUs (AMD EPYC).", "one phase's r²SCAN+rVV10 relaxations in our DFT code as a clamped film, with starts and steps from PET-MAD (96 atoms): 59 s on 4 vCPUs (AMD EPYC).", "one route's r²SCAN+rVV10 relaxations and elastic bands in our DFT code, with starts and steps from PET-MAD (96 atoms): 538 s on 4 vCPUs (AMD EPYC).", "r²SCAN+rVV10 single points in our DFT code, with a search for lower electronic states and Bader charges (96 atoms): 256 s on 8 vCPUs (AMD EPYC).", "the phases, bands and saddle relaxed again in r²SCAN, in our DFT code, with steps from PET-MAD (96 atoms): 548 s on 4 vCPUs (AMD EPYC).", "r²SCAN single points in our DFT code, with a search for lower electronic states (96 atoms): 67 s on 8 vCPUs (AMD EPYC).", "the phases, bands and saddle relaxed again in PBEsol, in our DFT code, with steps from PET-MAD (96 atoms): 418 s on 4 vCPUs (AMD EPYC).", "PBEsol single points in our DFT code, with a search for lower electronic states (96 atoms): 56 s on 8 vCPUs (AMD EPYC).", "the phases, bands and saddle relaxed again in LDA, in our DFT code, with steps from PET-MAD (96 atoms): 476 s on 4 vCPUs (AMD EPYC).", "LDA single points in our DFT code, with a search for lower electronic states (96 atoms): 46 s on 8 vCPUs (AMD EPYC).", "HSE06 single points in our DFT code, with a search for lower electronic states (96 atoms): 30 s on one H100.", "single point with r²SCAN, then the RPA, in our DFT code (4 atoms): 13 s on one H100.", "single point with r²SCAN, then the RPA, in our DFT code, 2 runs (4 atoms): 13 to 19 s each on one H200.", "single point with r²SCAN, then GW, in our DFT code (4 atoms): 12 s on one H200."]}